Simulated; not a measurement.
{"formula": "Rb2K2OsO4", "space_group": "C2/m", "property": "effective masses", "method": {"name": "r²SCAN without spin–orbit coupling or phonons, as the bare bands' conductivity masses, averaged over each edge's carriers at 300 K", "program": "The DFT code and BoltzTraP2 26.3.1"}, "notes": ["A carrier's mass is the harmonic mean over directions.", "The distance to the next band is the least at one k-point, among the states within 0.1 eV of the edge.", "The masses are averaged over magnetic domains.", "Spin–orbit coupling on its heavy atoms can change the masses markedly.", "The moments are held in their order, which a real crystal may have lost at 300 K. Another order, even of nearly the same energy, can halve or double a heavy mass.", "Values are capped at 50 mₑ. A heavier mass is only rough, and the interpolation's noise can make it far too light.", "The remaining notes are on the crystal's structure and ground state.", "The magnetic orders were compared without spin–orbit coupling, which is strong on Os, and can change which is lowest.", "r²SCAN can choose the wrong magnetic order, or give one to a crystal that really has none."], "caution": "Some of these results are doubtful; see the notes after them.", "structure": {"cell": {"a": 9.745, "b": 6.405, "c": 6.089, "beta": 108.2}, "sites": [["Rb", "4i", 0.3824, 0, 0.1604], ["K", "4i", 0.1952, 0, 0.5885], ["Os", "2a", 0, 0, 0], ["O", "8j", 0.1107, 0.2087, 0.1982]], "relaxed_in": "r²SCAN", "starting_structure": "a calculated one, made by putting other elements into a structure from the Materials Project or the Crystallography Open Database and relaxing it with the learned potential PET-OMat"}, "values": {"electron_mass_mₑ": 9.0, "electron_masses_by_direction_mₑ": {"at 7° from a": 6.5, "along b": 7.5, "at 7° from the normal to the ab plane": 22}, "electron_density_of_states_mass_mₑ": 6.7, "effective_density_of_conduction_states_at_300_K_per_cm3": 4.4e+20, "distance_to_the_next_conduction_band_of_its_spin_eV": 0.56, "hole_mass_mₑ": 41, "hole_masses_by_direction_mₑ": {"at 18° from the normal to the bc plane": 34, "along b": 42, "at 18° from c": "over 50"}, "hole_density_of_states_mass_mₑ": 18, "effective_density_of_valence_states_at_300_K_per_cm3": 1.9e+21, "distance_to_the_next_valence_band_of_its_spin_eV": 0.0}, "ground_state": {"method": "r²SCAN", "program": "dft", "energy_above_hull_meV_per_atom": 3, "magnetic_order": "antiferromagnetic", "kind_of_order_is_decided_in_this_method": false}, "notes_on_the_results": {"notes": ["Holes: 33.6 mₑ at 18° from the normal to the bc plane, 41.5 along b and 52 at 18° from c, with a harmonic mean of 41.1. Their density-of-states mass, with all bands and valleys, is 17.9 mₑ. At the edge's own wavevector, the next band of its spin lies 0.09 eV lower. Among the states within 0.1 eV of the edge, that vertical distance falls to zero.", "The gap of these bands, 0.90 eV, is well under HSE06's, 2.11, so their edges may be other states than the real ones, or have other shapes.", "The magnetic cell is twice as large as the crystal's primitive cell. That folds the bands, so the next band can be the same one, brought from another wavevector.", "The remaining notes are on the crystal's structure and ground state.", "The magnetic order is undecided, since the lowest states are too close to rank with confidence.", "The gap depends on the order: in r²SCAN and on the same k-points, another state, with a net moment of 2.0 μB per formula unit, has a gap that is 0.14 eV narrower.", "Without a U, the gap in r²SCAN of a compound with moments on an open d shell can be several times too narrow."], "on_the_method": {"known_error": "We have no test on magnets or on bands as narrow as its electrons' and holes', whose masses depend strongly on the functional, and whose real carriers often hop as small polarons."}}, "run_times": {"this_property": ["r²SCAN single point with band energies, 4 runs (18 atoms, 96 k-points, spin-polarised): from 20 s (bands at 85 k-points) to 1.7 min (bands at 163 k-points) on 16 vCPUs, summing to 3.3 min.", "BoltzTraP2, band interpolation and Boltzmann transport (18 atoms, 6 bands, 208 irreducible k-points): 3 s on 4 vCPUs (AMD EPYC).", "Together these used 54 vCPU-minutes."]}}